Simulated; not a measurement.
{"formula": "Ba2FeTeO6", "space_group": "I4/mmm", "property": "orbital make-up of the electronic states", "method": {"name": "r²SCAN+U (U = 2.5 eV on Fe), with Löwdin's projections of the states", "program": "our DFT code", "known_error": "In our tests on eleven compounds of Cr to Ni, VASP's U, which acts on other orbitals than our DFT code's, gave the d states 1 to 9 points more of the valence edge, in one made the lowest empty state another band's, and moved the d states' centre up by up to 0.4 eV and the anion's p down by up to 0.6 in the five where those were compared, while another choice of orbitals often changes a share by 10 to 60% of itself."}, "notes": ["Our DFT code projects the states on free atoms' orbitals, made orthogonal by Löwdin's method, and our own script averages over energy, so counts and shares are approximate.", "A shell's centre is the mean energy of the middle 80% of its filled states, over all its element's atoms, and its marks are the means around their 10% and 90% points. Its count includes its share of the bonds, so a formally empty shell has one too.", "What a shell has below the lowest energy that is counted, as in the 2s bands of N, O and F, is left out, so its count can be short.", "Energies are from the valence-band top, and states are counted down to −12 eV, or −17 for Ba 5p and Te 5s. A shell may have gaps between its marks, so its centre is a mean and needn't be a level. Weight in a distant band can pull a mark far out, and the centre too.", "The U lowers the filled states of the shell that it acts on and raises the empty ones, so these figures depend on its size.", "The shares of the highest filled and the lowest empty state are means over any states that are degenerate with them. Those within 0.3 eV can differ, since a flatter band nearby can outweigh that state.", "The empty d shell of Ba is projected on for the shares, and not for the counts.", "The d shell of Ba is wide enough to take in part of the neighbours' states, so its weight in the filled states can be too high.", "These states are calculated without spin–orbit coupling, which would split Ba 5p and Te 5p.", "The remaining notes are on the crystal's structure and ground state.", "In our tests on oxides, the gap in r²SCAN with a U missed measured ones by 0.5 eV on average, and was about as often too wide as too narrow.", "r²SCAN+U can choose the wrong magnetic order, or give one to a crystal that really has none.", "With a U, an order of the d orbitals can distort a crystal far more than it really does."], "caution": "Some of these results are doubtful; see the notes after them.", "values": {"filled_shells": {"Ba 5p": {"electrons_per_atom": 5.9, "centre_eV": -11.68, "lower_mark_eV": -11.9, "upper_mark_eV": -10.4}, "Fe 3d": {"electrons_per_atom": 6.2, "centre_eV": -3.57, "lower_mark_eV": -5.8, "upper_mark_eV": -0.6}, "Te 5s": {"electrons_per_atom": 0.7, "centre_eV": -10.63, "lower_mark_eV": -11.6, "upper_mark_eV": -9.2}, "Te 5p": {"electrons_per_atom": 1.2, "centre_eV": -6.66, "lower_mark_eV": -7.4, "upper_mark_eV": -4.5}, "O 2p": {"electrons_per_atom": 5.2, "centre_eV": -3.41, "lower_mark_eV": -7.0, "upper_mark_eV": -1.8}}, "shares_within_0.3_eV_of_the_valence_band_top_percent": {"Fe 3d": 82, "O 2p": 16, "Ba 5d": 1, "the rest": 1}, "shares_within_0.3_eV_of_the_conduction_band_bottom_percent": {"O 2p": 28, "Te 5s": 27, "Fe 3d": 1, "the rest": 44}, "shares_of_the_highest_filled_state_percent": {"Fe 3d": 78, "O 2p": 22}, "shares_of_the_lowest_empty_state_percent": {"Te 5s": 27, "O 2p": 24, "Fe 3d": 1, "the rest": 48}}, "structure": {"cell": {"a": 5.874, "c": 7.984}, "sites": [["Ba", "4d", 0, 0.5, 0.25], ["Fe", "2a", 0, 0, 0], ["Te", "2b", 0, 0, 0.5], ["O", "4e", 0, 0, 0.2553], ["O", "8h", 0.2675, 0.2675, 0]], "relaxed_in": "r²SCAN+U (U = 2.5 eV on Fe)", "starting_structure": "a calculated one from the Open Quantum Materials Database"}, "ground_state": {"method": "r²SCAN+U", "program": "our DFT code", "energy_above_hull_meV_per_atom": 16, "magnetic_order": "antiferromagnetic"}, "notes_on_the_results": {"notes": ["The highest energy at which Ba 5p holds most of the states is −11.34 eV, and the next band begins 0.10 eV above that.", "The rest of the states lies in shells that aren't named, such as most elements' outer s, or in no orbital, as between the atoms. At the conduction-band bottom it is so large that the named shells are a poor description. Most metals' empty p shells aren't projected on, so their neighbours' counts and shares take in part of that weight.", "The remaining notes are on the crystal's structure and ground state.", "The crystal's relaxation began in space group Fm-3m with 10 atoms in the primitive cell, and didn't keep that symmetry.", "The electrons with a U may settle in several states, and this is the lowest that a search found in this cell."]}, "run_times": {"this_property": ["Our DFT code, r²SCAN+U single point with density of states, 2 runs (20 atoms, 100 k-points, 700-point k-mesh for the density of states, spin-polarised): 44 to 46 s each on 16 vCPUs (AMD EPYC).", "Of these, the runs added for the analysis of the shells (methods run: r²SCAN+U) used 12 vCPU-minutes.", "Of these, the runs added for the analysis of the band edges (methods run: r²SCAN+U) used 12 vCPU-minutes.", "A calculation may also rest on runs that weren't added for it."]}}